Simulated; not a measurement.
{"formula": "NaCeSn2Cl8", "space_group": "P-1", "property": "magnetic ground state among collinear orders", "method": {"name": "r²SCAN+U (U = 1 eV on Ce)", "program": "dft", "known_error": "On oxides and halides of Ce and uranium we have tested it on only two measured magnets, which are too few to give its error."}, "notes": ["The moments are spins alone, and a site's is that within a sphere whose radius is about 0.4 of its atom's shortest bond.", "The values with spin–orbit coupling rest on a further run, with no atom moved and the spins started along c. All the others leave it out. A small change in Ce's spin doesn't show that the coupling matters little.", "The electrons with a U may settle in several states, and this is the lowest that a search found in this cell. The moment on Ce is the spin alone, without the orbital moment, which opposes the spin and is usually larger.", "In our tests on UO₂, CeO₂ and CeF₃, the gap in r²SCAN+U was about 1 to 3 eV too narrow (against the measured gaps in Chen and Kaltsoyannis, J. Phys. Chem. C 126, 11426, 2022; Lukens et al., Chemical Science, 2023; and Itoh et al., Journal of Luminescence, 2009)."], "caution": "Some of these results are doubtful; see the notes after them.", "structure": {"cell": {"a": 6.248, "b": 6.667, "c": 8.771, "alpha": 90.06, "beta": 88.71, "gamma": 89.62}, "sites": [["Na", "1a", 0, 0, 0], ["Ce", "1b", 0, 0, 0.5], ["Sn", "2i", 0.4875, 0.5026, 0.7619], ["Cl", "2i", 0.2071, 0.8132, 0.253], ["Cl", "2i", 0.2575, 0.8771, 0.738], ["Cl", "2i", 0.2517, 0.338, 0.4597], ["Cl", "2i", 0.2757, 0.333, 0.04]], "relaxed_in": "r²SCAN+U (U = 1 eV on Ce)", "starting_structure": "a calculated one from the Alexandria database"}, "values": {"magnetic_order": "ferromagnetic", "kind_of_order_is_decided_in_this_method": false, "net_moment_μB_per_formula_unit": 1.0, "magnetisation_T": 0.032, "site_moments_μB": {"Ce": 0.99}, "with_spin_orbit": {"sizes_of_spin_moments_μB": {"Ce": 0.98}, "net_spin_moment_μB_per_formula_unit": 0.99}, "without_it_on_the_same_k_points": {"sizes_of_spin_moments_μB": {"Ce": 0.99}, "net_spin_moment_μB_per_formula_unit": 1.0}}, "ground_state": {"method": "r²SCAN+U", "program": "dft", "energy_above_hull_meV_per_atom": 51}, "notes_on_the_results": {"notes": ["The lowest orders that were compared lie within 1 meV per magnetic atom of each other, so in this method the crystal would order only below about 10 K, if at all, unless other pairs of spins couple more strongly.", "The magnetic order is undecided, since the lowest states are too close to rank with confidence. One of them has opposed spins and no net moment, and the values are for another.", "This is the lowest state found from nine collinear starts. With the full k-points, and relaxed only where that promised a gain, the best other state, in which the share of Ce–Ce pairs that are opposed is all at 6.25 Å, none at 6.67 Å and none at 8.77 Å, lies within 0.1 meV per Ce of it."]}}